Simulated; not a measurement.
{"formula": "FrRb5Zn2O5", "space_group": "Cm", "property": "relaxed structure and formation energy", "method": {"name": "r²SCAN", "program": "dft", "known_error": "On oxides and halides in our tests, it missed measured formation enthalpies by 0.07 eV per atom and volumes by 1% on average."}, "notes": ["The values with spin–orbit coupling rest on a further run, with no atom moved. All the others leave it out.", "The hull is built from a list of measured and predicted phases of these elements, in the same method. Most of those were relaxed by a learned potential and then loosely by DFT, which in a few left the potential's cell as it was.", "A label such as Rb1 counts that element's sites, in the structure's order.", "The formation energy is relative to bcc Fr (a calculated form, as the solid has never been made), bcc Rb, hcp Zn and O₂ molecules.", "Our list of phases has no other structure of this formula, so none was compared.", "Nearly all the compounds of Fr from which the hull is built are copies of like elements' compounds, so a missing competing phase is likelier than usual.", "Francium has no stable isotope, so this crystal is radioactive.", "The gap of an oxide of Zn, Cd, In or tetravalent Sn in r²SCAN is often half the real one."], "structure": {"cell": {"a": 7.107, "b": 12.014, "c": 6.93, "beta": 92.85}, "sites": [["Fr", "2a", 0, 0, 0], ["Rb", "2a", 0.3073, 0, 0.614], ["Rb", "4b", 0.1575, 0.2831, 0.7859], ["Rb", "4b", 0.1619, 0.2674, 0.2951], ["Zn", "2a", 0.4553, 0, 0.1216], ["Zn", "2a", 0.8523, 0, 0.4918], ["O", "2a", 0.6082, 0, 0.3582], ["O", "4b", 0.3661, 0.1357, 0.0169], ["O", "4b", 0.4627, 0.3633, 0.5592]], "relaxed_in": "r²SCAN", "before_relaxation": {"source": "a guess, made by putting other elements into another crystal's structure, with its cell estimated from like compounds, by learned potentials and a fit to DFT's volumes", "space_group": "Cm", "cell": {"a": 7.103, "b": 12.078, "c": 6.955, "beta": 92.67}, "sites": [["Fr", "2a", 0, 0, 0], ["Rb", "2a", 0.3038, 0, 0.6205], ["Rb", "4b", 0.1534, 0.2844, 0.8013], ["Rb", "4b", 0.1551, 0.2666, 0.3079], ["Zn", "2a", 0.4482, 0, 0.1303], ["Zn", "2a", 0.8487, 0, 0.5031], ["O", "2a", 0.6088, 0, 0.3613], ["O", "4b", 0.3585, 0.1361, 0.0289], ["O", "4b", 0.4582, 0.3636, 0.5765]]}}, "values": {"formation_energy_eV_per_atom": -1.362, "energy_above_hull_meV_per_atom": 0, "band_gap_eV": 1.93, "gap_is_direct": false, "least_direct_gap_eV": 2.01, "density_g_per_cm3": 4.84, "volume_Å3_per_atom": 22.73, "magnetic_order": "none", "formation_energy_with_spin_orbit_eV_per_atom": -1.363, "band_gap_with_spin_orbit_eV": 1.93, "least_direct_gap_with_spin_orbit_eV": 2.01, "dimensions_of_bonding": 3, "is_polar": true, "nearest_neighbours_Å": {"Zn–O": 1.87, "Rb–O": 2.69, "Fr–O": 3.07}, "neighbours": {"Fr": "5 O (2 at 3.07, 2 at 3.47 and 1 at 3.82 Å), 3 Zn (1 at 3.30 and 2 at 3.62 Å) and 7 Rb at 3.54 to 3.95 Å [2 more O at 4.23 Å]", "Rb1": "5 O (1 at 2.84, 2 at 2.96 and 2 at 3.24 Å)", "Rb2": "4 O at 2.69 to 2.90 Å [RbO₄, with angles of 98 to 141°]", "Rb3": "5 O at 2.84 to 3.01 Å", "Zn1 and Zn2": "3 O at 1.87 to 1.93 Å [ZnO₃ trigonal plane]", "O1": "2 Zn at 1.92 and 1.93 Å (150° apart), 3 Rb (1 at 2.84 and 2 at 2.86 Å) and 1 Fr at 3.82 Å", "O2": "1 Zn at 1.88 Å, 5 Rb at 2.77 to 3.24 Å and 1 Fr at 3.07 Å", "O3": "1 Zn at 1.87 Å, 5 Rb at 2.69 to 2.98 Å and 1 Fr at 3.47 Å"}, "shortest_distances_of_other_pairs_Å": {"Rb–Zn": 3.3, "Rb–Rb": 3.41, "Zn–Zn": 3.72}, "lowest_mixture_of_other_formulas": [{"formula": "Fr2Rb4Zn2O5", "space_group": "C2/m", "share_of_atoms": 0.5, "formation_energy_eV_per_atom": -1.355, "structure_is_by_analogy": true}, {"formula": "Rb4ZnO3", "space_group": "P-1", "share_of_atoms": 0.308, "formation_energy_eV_per_atom": -1.332, "structure_is_from": "our own calculations"}, {"formula": "Rb2ZnO2", "space_group": "P2_1/c", "share_of_atoms": 0.192, "formation_energy_eV_per_atom": -1.429, "structure_is_from": "the Materials Project"}], "energy_above_that_mixture_meV_per_atom": 0}, "notes_on_the_results": {"notes": ["DFT reaches this structure both by itself and after a learned potential has taken the relaxation's first steps. No distortion of lower symmetry was looked for, except any that an order of spins or orbitals brings, so the crystal may be unstable against one.", "Through its 3 O, each Zn shares a corner with 1 Zn (Zn–O–Zn 150°). That count leaves out Fr and Rb.", "The relaxed crystal is itself among the listed phases, one built by analogy with a form of CsRb₅Zn₂O₅.", "No moments survive from a start with parallel spins.", "The band gap is indirect, from the zone-boundary point k = (0, 1, 0) to Γ. The least direct gap lies at Γ. Here k is in the reciprocal axes of the conventional cell."]}, "run_times": {"relaxation_and_ground_state": ["The learned potential PET-MAD, first guess at the structure, which DFT may not use (13 atoms): 17 s on 4 vCPUs (AMD EPYC).", "r²SCAN single point, 4 runs (13 atoms): from 22 s (3×3×3 k-mesh) to 98 s (32 k-points, spin-polarised) on 4 vCPUs (Intel Xeon), summing to 4.5 min.", "r²SCAN relaxation, 2 runs (13 atoms): 80 s (3×3×3 k-mesh, 4 steps) and 2.7 min (32 k-points, 8 steps) on 4 vCPUs (Intel Xeon).", "r²SCAN single point with band energies (13 atoms, 32 k-points, bands at 76 k-points): 33 s on 16 vCPUs (Intel Xeon).", "r²SCAN single point with band energies (13 atoms, 32 k-points, bands at 20 k-points): 34 s on 4 vCPUs (Intel Xeon).", "r²SCAN+SOC single point with band energies (13 atoms, 3×3×3 k-mesh, bands at 11 k-points): 49 s on 16 vCPUs (Intel Xeon).", "Together these used 60 vCPU-minutes."]}}